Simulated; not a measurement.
{"formula": "Rb2Sc2PaSe6", "space_group": "C2/m", "property": "electric field gradients and quadrupole couplings", "method": {"name": "r²SCAN+rVV10", "program": "dft", "known_error": "In our tests on 74 crystals, none a known magnet or with a U, 83 quadrupole couplings lay typically 10% from the measured ones, but small ones can be far off, and in four salts with nearly degenerate d orbitals Fe's Mössbauer splittings were mostly 1.6 to 3 times too large."}, "notes": ["The gradients are for atoms at rest. Vzz is the tensor's principal value of largest size. A coupling is the size of eQVzz/h, for the isotope's tabulated quadrupole moment Q (Stone, IAEA, INDC(NDS)-0833, 2021). A site's number counts its element's sites in the structure's order.", "Spin–orbit coupling is left out, which can move the gradients at and beside Pa. In our tests it moved some heavy elements' by next to nothing, and Bi's in Bi₂Se₃ by over half.", "The gradients are those of the magnetic state, whose order, uneven filling of the orbitals or slight distortion can give a site a gradient or an asymmetry that the structure's symmetry forbids. Where it makes a site's atoms differ, the largest is given. An NQR line leaves out the hyperfine field of that order, which would split it.", "The remaining notes are on the crystal's structure and ground state.", "Few compounds of Pa have been made, so a missing competing phase is likelier than usual.", "A partly filled 5f shell has several states in r²SCAN, and a calculation can end in one that is up to 0.1 eV per atom above the lowest, with another gap and another ranking of the magnetic orders.", "r²SCAN puts the filled 5f levels of protactinium too high and the empty ones too low, so the real gap may be much wider than r²SCAN's.", "With spin–orbit coupling a gap in r²SCAN+rVV10 is usually too narrow, so it needn't be nearer the real one than the gap without.", "r²SCAN+rVV10 can choose the wrong magnetic order, or give one to a crystal that really has none."], "caution": "The crystal's structure or ground state is in some doubt; see the notes after the results.", "structure": {"cell": {"a": 6.933, "b": 12.086, "c": 8.367, "beta": 105.8}, "sites": [["Rb", "4g", 0, 0.1642, 0], ["Sc", "4h", 0, 0.3331, 0.5], ["Pa", "2c", 0, 0, 0.5], ["Se", "4i", 0.2857, 0, 0.3103], ["Se", "8j", 0.2349, 0.1727, 0.6892]], "relaxed_in": "r²SCAN+rVV10", "starting_structure": "a calculated one from the Alexandria database"}, "values": {"sites": {"Rb": {"Vzz_1e21_V_per_m2": -5.44, "asymmetry": 0.06, "isotope": "87Rb", "quadrupole_coupling_size_MHz": 17.5, "highest_NQR_line_MHz": 8.78}, "Sc": {"Vzz_1e21_V_per_m2": 0.176, "asymmetry": 0.43, "Vzz_axis": "at 60° to its shortest bond (to Se)", "isotope": "45Sc", "quadrupole_coupling_size_MHz": 0.938, "highest_NQR_line_MHz": 0.197}, "Pa": {"Vzz_1e21_V_per_m2": null}, "Se1": {"Vzz_1e21_V_per_m2": -4.67, "asymmetry": 0.37}, "Se2": {"Vzz_1e21_V_per_m2": -4.42, "asymmetry": 0.37}}}, "ground_state": {"method": "r²SCAN+rVV10", "program": "dft", "energy_above_hull_meV_per_atom": 0, "magnetic_order": "ferromagnetic", "kind_of_order_is_decided_in_this_method": false}, "notes_on_the_results": {"notes": ["In 10²¹ V/m², Vzz comes out as +10.9 (asymmetry 0.03) at Pa. That isn't given as a value, since the f shell may be partly filled, and this calculation can't be relied on for which of its orbitals are filled.", "The remaining notes are on the crystal's structure and ground state.", "The ground state's moments on protactinium are the spins alone, without the orbital moments that spin–orbit coupling brings. The real moments on protactinium, and their order, may be quite different, or they may vanish.", "The magnetic order is undecided, since the lowest states are too close to rank with confidence."]}, "run_times": {"this_property": ["r²SCAN+rVV10 single point with electric field gradients (11 atoms, 108 k-points, spin-polarised): 27 s on 16 vCPUs (AMD EPYC)."]}}